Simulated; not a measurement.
{"formula": "C12H11FeNO5S", "space_group": "P-1", "property": "relaxed structure and formation energy", "method": {"name": "r²SCAN+rVV10", "program": "dft", "known_error": "On molecular and organic crystals with hydrogen in our tests, none with a Hubbard U, it put 14 formation energies 0.1 eV per atom below their measured enthalpies, and made volumes 5% too small, on average. Its competing phases and elements may have used any of our builds. Put on one zero, their energies agreed within 0.13 meV per atom in nine of ten, but about one magnetic run in fifty ended in another state."}, "notes": ["The hull is built from a list of measured and predicted phases of these elements, in the same method. Most of those were relaxed by a learned potential and then loosely by DFT, which in a few left the potential's cell as it was.", "In our tests the cohesive energies of 22 transition metals missed by 0.4 eV per atom on average, and a compound carries its elements' errors in proportion.", "The formation energy leaves out zero-point energy, which matters with so much hydrogen.", "The cohesive energy is relative to free atoms, and not to free molecules.", "An organic compound can lie far above the hull and still keep, since its bonds change only over high barriers.", "The groups are judged by their atoms' distances, and leave out bonds to metals.", "A label such as H1 counts that element's sites, in the structure's order.", "Our list of phases has no other structure of this formula, so none was compared.", "In a crystal of molecules, the gap in r²SCAN+rVV10 was typically 35 to 45% narrower than by G₀W₀ in our tests."], "values": {"formation_energy_eV_per_atom": -0.334, "energy_above_hull_meV_per_atom": 250, "cohesive_energy_eV_per_atom": 5.02, "band_gap_eV": 2.88, "gap_is_direct": false, "least_direct_gap_eV": 2.91, "density_g_per_cm3": 1.79, "volume_Å3_per_atom": 10.11, "magnetic_order": "none", "covalent_groups_of_non_metals_per_formula_unit": {"C8H8NO2": 1, "C2H3OS": 1, "CO": 2}, "dimensions_of_bonding": 0, "is_polar": false, "nearest_neighbours_Å": {"H–O": 0.98, "H–C": 1.08, "C–O": 1.15, "N–C": 1.34, "C–S": 1.75, "Fe–C": 1.75}, "neighbours": {"N": "2 C at 1.34 Å (122° apart) and 1 Fe at 1.95 Å", "H1": "1 O at 0.98 Å, facing 1 O at 1.82 Å (O–H···O 154°)", "H2, H3, H4, H5, H6, H7, H8, H9, H10 and H11": "1 C at 1.08 to 1.10 Å", "Fe": "3 C (2 at 1.75 and 1 at 1.90 Å), 1 N at 1.95 Å, 1 O at 2.11 Å and 1 S at 2.33 Å [FeC₃NOS octahedron, uneven bonds, angles 78 to 103°; 3 more O at 2.83 to 2.90 Å]", "C1 and C8": "1 O at 1.15 Å and 1 Fe at 1.75 Å (O–C–Fe 172 to 177°)", "C2, C3 and C6": "1 H at 1.08 Å and 2 C at 1.39 Å (C–C–C 119 to 120°)", "C4 and C5": "1 N at 1.34 Å and 2 C at 1.39 to 1.50 Å", "C7": "2 H at 1.09 and 1.10 Å (108° apart), 1 O at 1.43 Å and 1 C at 1.50 Å (O–C–C 110°)", "C9": "1 O at 1.23 Å, 1 C at 1.50 Å (O–C–C 122°) and 1 S at 1.75 Å", "C10": "2 H at 1.10 Å (105° apart) and 2 C at 1.49 and 1.54 Å (C–C–C 112°)", "C11": "1 O at 1.21 Å, 1 C at 1.54 Å (O–C–C 119°) and 1 Fe at 1.90 Å", "C12": "3 H (2 at 1.09 and 1 at 1.10 Å) and 1 C at 1.50 Å", "O1, O3, O4 and O5": "1 C at 1.15 to 1.23 Å", "O2": "1 H at 0.98 Å, 1 C at 1.43 Å and 1 Fe at 2.11 Å (C–O–Fe 114°)", "S": "1 C at 1.75 Å and 1 Fe at 2.33 Å (C–S–Fe 108°)"}, "lowest_mixture_of_other_formulas": [{"formula": "C", "share_of_atoms": 0.379}, {"formula": "H2O", "space_group": "R-3", "share_of_atoms": 0.315, "formation_energy_eV_per_atom": -1.067, "structure_is_from": "the Materials Project"}, {"formula": "(NH4)2CO3·H2O", "space_group": "Pnma", "share_of_atoms": 0.137, "formation_energy_eV_per_atom": -0.855, "structure_is_from": "OQMD"}, {"formula": "NH4FeS2", "space_group": "C2/m", "share_of_atoms": 0.129, "formation_energy_eV_per_atom": -0.474, "structure_is_from": "our own calculations"}, {"formula": "Fe2O3", "space_group": "R-3c", "share_of_atoms": 0.04, "formation_energy_eV_per_atom": -1.735, "structure_is_from": "the Materials Project"}], "energy_above_that_mixture_meV_per_atom": 250}, "structure": {"cell": {"a": 7.618, "b": 8.025, "c": 10.784, "alpha": 99.23, "beta": 104.4, "gamma": 93.67}, "sites": [["N", "2i", 0.0671, 0.2401, 0.3553], ["H", "2i", 0.0773, 0.6277, 0.9273], ["H", "2i", 0.1284, 0.6691, 0.3506], ["H", "2i", 0.1788, 0.227, 0.6737], ["H", "2i", 0.2509, 0.5749, 0.8021], ["H", "2i", 0.3054, 0.6264, 0.5687], ["H", "2i", 0.3118, 0.7971, 0.8318], ["H", "2i", 0.3751, 0.0539, 0.5188], ["H", "2i", 0.3657, 0.7734, 0.0694], ["H", "2i", 0.4581, 0.2634, 0.5236], ["H", "2i", 0.4514, 0.3523, 0.905], ["H", "2i", 0.484, 0.7556, 0.2302], ["Fe", "2i", 0.1668, 0.178, 0.206], ["C", "2i", 0.0784, 0.9647, 0.1798], ["C", "2i", 0.0729, 0.6964, 0.4339], ["C", "2i", 0.0988, 0.2476, 0.5803], ["C", "2i", 0.0989, 0.7074, 0.6603], ["C", "2i", 0.1674, 0.219, 0.4721], ["C", "2i", 0.1724, 0.672, 0.5548], ["C", "2i", 0.1965, 0.6973, 0.7973], ["C", "2i", 0.2645, 0.1306, 0.0754], ["C", "2i", 0.3047, 0.5322, 0.1188], ["C", "2i", 0.3486, 0.1626, 0.4695], ["C", "2i", 0.3683, 0.1199, 0.3295], ["C", "2i", 0.4323, 0.6878, 0.1304], ["O", "2i", 0.0409, 0.8208, 0.1672], ["O", "2i", 0.0749, 0.7219, 0.879], ["O", "2i", 0.1888, 0.4728, 0.0167], ["O", "2i", 0.3315, 0.0932, -0.0078], ["O", "2i", 0.5049, 0.0613, 0.312], ["S", "2i", 0.341, 0.4417, 0.2587]], "relaxed_in": "r²SCAN+rVV10", "before_relaxation": {"source": "a measured one from the Crystallography Open Database", "space_group": "P-1", "cell": {"a": 7.732, "b": 8.188, "c": 10.99, "alpha": 98.92, "beta": 103.93, "gamma": 94.99}, "sites": [["N", "2i", 0.0656, 0.2399, 0.3526], ["H", "2i", 0.0921, 0.6999, 0.9621], ["H", "2i", 0.1304, 0.6771, 0.3722], ["H", "2i", 0.1542, 0.2293, 0.654], ["H", "2i", 0.2241, 0.5799, 0.8001], ["H", "2i", 0.2859, 0.6342, 0.5728], ["H", "2i", 0.2974, 0.775, 0.8309], ["H", "2i", 0.3549, 0.0664, 0.5106], ["H", "2i", 0.3715, 0.7576, 0.0765], ["H", "2i", 0.4359, 0.2554, 0.5178], ["H", "2i", 0.4609, 0.3451, 0.8949], ["H", "2i", 0.4697, 0.747, 0.2204], ["Fe", "2i", 0.1674, 0.1797, 0.2087], ["C", "2i", 0.0702, 0.967, 0.1816], ["C", "2i", 0.0795, 0.6978, 0.4428], ["C", "2i", 0.0893, 0.2471, 0.5731], ["C", "2i", 0.0978, 0.7069, 0.6626], ["C", "2i", 0.1598, 0.2192, 0.4692], ["C", "2i", 0.1721, 0.6735, 0.5614], ["C", "2i", 0.1878, 0.6927, 0.7982], ["C", "2i", 0.2704, 0.1308, 0.0818], ["C", "2i", 0.3067, 0.5312, 0.1239], ["C", "2i", 0.3403, 0.1646, 0.4684], ["C", "2i", 0.3621, 0.1197, 0.3322], ["C", "2i", 0.4328, 0.6863, 0.1322], ["O", "2i", 0.0261, 0.8259, 0.1692], ["O", "2i", 0.0684, 0.7222, 0.8777], ["O", "2i", 0.1897, 0.4733, 0.0253], ["O", "2i", 0.34, 0.093, 0.003], ["O", "2i", 0.4948, 0.0586, 0.3164], ["S", "2i", 0.3417, 0.4414, 0.2602]]}}, "measured": ["Measured at 113 K: a = 7.732 Å, b = 8.188 Å, c = 10.990 Å, α = 98.92°, β = 103.93° and γ = 94.99° (Inorganic Chemistry, 2012; COD 4329783). The relaxed volume is 5.3% smaller. In the measured cell, the relaxed fractional coordinates put every atom but H within 0.14 Å of its measured place, and every H within 0.64 Å. A measured place of H is often rough, above all where it was found with X-rays, which hardly see H and put it too near the atom that it is bonded to."], "notes_on_the_results": {"notes": ["DFT reaches this structure both by itself and after a learned potential has taken the relaxation's first steps. No distortion of lower symmetry was looked for, except any that an order of spins or orbitals brings, so the crystal may be unstable against one.", "Its volume ends 5% smaller than in the measured structure from which it began. The calculation leaves out thermal and zero-point expansion.", "The strongest bonds, judged by their lengths, form separate FeC₁₂O₅NH₁₁S groups, and the shortest contact between those is H–O at 1.82 Å. Between atoms other than H it is O–O at 2.74 Å.", "The formation energy is relative to N₂ molecules, H₂ molecules, ferromagnetic bcc Fe, graphite, O₂ molecules and orthorhombic S₈.", "No moments survive from a start with parallel spins.", "The band gap is indirect, from a point near k = (−0.37, 0.31, 0.25) to the zone-boundary point k = (0, 0.5, −0.5). The least direct gap lies at the zone-boundary point k = (0.5, 0.5, −0.5). Here k is in the reciprocal axes of the conventional cell."]}, "run_times": {"relaxation_and_ground_state": ["The learned potential PET-OMat, first guess at the structure, which DFT may not use (62 atoms): 47 s on 4 vCPUs (Intel Xeon).", "r²SCAN+rVV10 single point, 2 runs (62 atoms, spin-polarised): 19 s (12 k-points) and 25 s (18 k-points) on 16 vCPUs (AMD EPYC).", "r²SCAN+rVV10 relaxation, 4 runs (62 atoms): from 13 s (18 k-points, 2 steps) to 59 s (72 k-points, 2 steps) on 16 vCPUs, summing to 2.4 min.", "r²SCAN+rVV10 single point with band energies, 2 runs (62 atoms, 18 k-points): 16 s (bands at 45 k-points) and 43 s (bands at 82 k-points) on 16 vCPUs.", "Together these used 69 vCPU-minutes."]}}